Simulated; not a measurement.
{"material": "amorphous SiO₂/largely crystalline HfO₂ with an oxide layer of Mg, at 3.6×10¹⁴ cations/cm²", "family": "thinner and thicker dipole layers between amorphous silica and largely crystalline hafnia", "design": {"dopant": "Mg", "codopant": null, "share": 50, "cations": 4}, "added_cations_1e14_per_cm2": {"Mg": 3.63}, "method": "Learned potentials made this structure. NEP89 quenched the two films, and PET-MAD relaxed them, and then, with every mass set to 25 u, melted the middle of the stack at 5000 K, held it at 3200 K for 4.5 ps, cooled it to 1400 K in 9 ps and then to 100 K, and relaxed it. r²SCAN at 500 eV (PAW, Γ point, dipole correction) then relaxed it for up to 12 steps, towards 0.12 eV/Å. Atoms tagged 0 stayed where the potentials put them, and those tagged 2 moved as one body. The undoped stacks' and crystalline oxides' values were calculated beforehand in the DFT code, with the same PAW files. A threshold shift is the vacuum step of a blank, which is the same stack with a layer of HfO₂, less this stack's. The blank's layer has as many cations as this one. What HSE06 adds to the blank is taken from a blank with eight. No cell was tested for whether bonds still join the silica to the hafnia.", "check_against_measurements": "At this dose the method failed its check. With La, Al and Y, mean shifts from the blank were 0.165 V off, where predicting no shift gives 0.166, though the three came out in the measured order. From the stack with no layer, which wasn't the check's zero, they were 0.05 V off. The measured values were interpolated or scaled from other doses, and the other elements and quantities are unchecked at this one. Measured with Mg alone, in other stacks: −0.2 V (Ritzenthaler et al., ICICDT 2015) and −0.5 V (Sato et al., VLSI Symposium 2008), both at unknown doses.", "limits": "There is no silicon channel, gate metal or fixed charge, and the layer was put at the interface by hand. The potentials have no explicit long-range electrostatics. PET-MAD's energies favour large dipoles more than r²SCAN's do, so it probably exaggerates differences between layers. The slab's free faces can set its gap. The melt's height is fixed by an assumed volume for each oxide, which the added thickness mostly repeats.", "note": "This is one small glass. Its step scatters from glass to glass by 0.6 to 1.2 V, depending on the layer, so only the mean of many is a prediction. A state's shares are as the DFT code divides it among the atoms, and another division would give other shares.", "zero_of_the_shifts": "The blank only adds HfO₂ to HfO₂, which should shift nothing, yet its vacuum step lies 0.21 ± 0.05 V from that of the stack with no layer, for an unknown cause. So the zero of these shifts is unsure by about that much, and those from the blank were mostly more negative than the measured ones.", "threshold_shift_of_all_cells_V": {"mean": -0.235, "standard_error": 0.078, "cells": 127, "mean_from_the_stack_with_no_layer": -0.021}, "r2SCAN": {"vacuum_step_hafnia_less_silica_eV": -1.567, "slab_gap_eV": 4.134, "highest_filled_state_shares": {"O": 0.95, "Si": 0.0, "Hf": 0.05, "Mg": 0.0}, "lowest_empty_state_shares": {"O": 0.42, "Si": 0.0, "Hf": 0.58, "Mg": 0.0}, "threshold_shift_V": -0.749, "largest_force_left_eV_per_angstrom": 0.102, "dopants": {"Mg": {"effective_coordination_number": 3.85, "oxygen_bond_angstrom": 1.998, "share_of_its_oxygens_on_Si": 0.71, "share_of_its_oxygens_on_Hf": 0.64}}, "Si_O_Si_bridges": 41, "oxygens_on_one_Si": 14, "O_O_bonds": 0}, "structure_from_the_learned_potentials": {"cell_angstrom": [10.5, 10.5, 27.0], "elements": "O O Si O Si O O O O O Si Si O O O O O O O Si O O Si O O O O O Si O O O O Si O Si O Si O O Si O O O Si O O O Si O Si Si Si Si Si O O O O O O O O O Si Si Si Si O Si O Si Hf O O O Hf Hf O O O O O O Hf Hf O O O O O O O O O O O O O O O Hf Hf O O Hf Hf O O Hf Hf O O O Hf O O Hf Hf Hf O Hf O O O O O Hf O O Hf Hf O Hf O O O O Hf Hf O O Hf Hf O Mg O Mg Mg O Mg O", "tags": "00010011011110000011101100110101000001010110010010111111110011111000000011221221212122212111122122222211211112222122112211212112221121111212111211111111", "positions_angstrom": [[3.497, 2.172, 6.147], [4.709, 10.22, 8.474], [0.591, 2.062, 8.509], [7.409, 2.543, 9.197], [2.102, 1.363, 6.157], [1.678, 7.81, 5.049], [0.708, 2.285, 10.13], [3.278, 1.044, 10.409], [9.574, 1.588, 8.165], [8.694, 0.523, 10.371], [6.931, 3.998, 9.597], [9.425, 5.28, 11.176], [5.667, 4.005, 10.633], [1.025, 2.388, 5.492], [9.637, 4.157, 6.24], [4.038, 8.484, 5.701], [7.383, 0.137, 8.116], [5.687, 0.768, 6.307], [5.193, 8.158, 10.175], [4.913, 5.219, 11.369], [10.209, 6.175, 10.104], [10.448, 8.305, 8.782], [4.578, 0.982, 9.524], [8.155, 4.654, 10.425], [1.365, 6.654, 7.43], [8.922, 6.267, 7.86], [7.924, 7.605, 9.943], [2.392, 7.943, 9.704], [2.509, 8.99, 5.807], [9.989, 1.62, 12.389], [2.26, 10.498, 5.282], [5.794, 0.686, 10.639], [4.19, 7.248, 8.078], [8.236, 1.189, 8.984], [9.948, 6.637, 5.514], [6.011, 10.142, 7.448], [7.526, 5.428, 5.82], [3.899, 7.358, 9.622], [5.747, 3.474, 6.222], [5.845, 5.186, 15.343], [4.978, 2.168, 6.761], [9.072, 6.22, 12.432], [10.302, 4.109, 11.94], [4.911, 2.234, 8.404], [9.001, 5.64, 6.369], [6.144, 6.387, 11.735], [5.216, 6.1, 6.182], [1.629, 1.094, 7.706], [0.56, 2.624, 11.714], [0.963, 3.523, 7.869], [6.418, 3.69, 14.864], [9.329, 7.159, 9.141], [1.149, 9.693, 14.898], [6.149, 0.024, 12.078], [6.592, 7.776, 10.887], [3.877, 5.92, 10.359], [4.274, 4.997, 12.82], [1.029, 5.363, 14.204], [6.573, 4.87, 8.275], [2.074, 9.091, 7.36], [0.273, 0.348, 15.62], [6.728, 8.946, 11.989], [7.446, 0.799, 12.661], [4.803, 10.458, 13.039], [8.925, 0.445, 11.988], [6.244, 4.941, 6.668], [4.938, 7.596, 6.71], [1.471, 7.997, 8.355], [6.199, 8.6, 6.982], [1.042, 6.544, 5.831], [1.518, 5.007, 5.547], [0.704, 3.779, 6.266], [10.339, 1.258, 17.371], [5.76, 10.386, 15.797], [6.455, 6.607, 20.136], [9.955, 4.084, 19.946], [6.897, 2.56, 18.249], [8.204, 5.491, 20.428], [8.2, 9.37, 21.882], [8.403, 9.005, 17.005], [6.454, 4.082, 19.944], [7.602, 0.628, 18.181], [2.954, 6.606, 20.137], [3.138, 3.301, 15.83], [4.704, 5.492, 20.428], [1.203, 0.244, 20.414], [8.207, 6.932, 21.948], [9.657, 4.075, 15.838], [9.953, 1.363, 20.128], [6.714, 2.824, 16.25], [8.359, 5.508, 18.224], [4.327, 8.45, 17.131], [6.53, 7.389, 17.287], [4.702, 9.371, 21.886], [4.704, 6.931, 21.951], [4.527, 5.406, 18.246], [6.451, 9.334, 19.932], [4.702, 4.118, 21.897], [9.954, 6.609, 20.126], [4.702, 1.676, 21.942], [9.954, 9.337, 19.93], [6.455, 8.081, 21.518], [4.844, 6.533, 16.626], [8.548, 6.644, 14.85], [2.954, 9.332, 19.932], [9.408, 4.905, 14.128], [10.058, 4.428, 17.758], [3.268, 0.472, 16.15], [9.466, 9.546, 12.438], [1.203, 5.492, 20.427], [9.954, 8.079, 21.513], [1.205, 4.118, 21.899], [1.203, 1.675, 21.944], [2.922, 5.864, 16.296], [2.954, 8.081, 21.519], [2.953, 1.358, 20.126], [0.365, 8.323, 14.439], [4.182, 9.526, 14.832], [9.954, 2.825, 21.526], [6.454, 2.824, 21.524], [4.763, 0.133, 18.348], [4.613, 1.956, 16.085], [8.202, 4.117, 21.9], [4.69, 7.621, 14.65], [2.952, 4.082, 19.943], [8.876, 2.716, 17.968], [4.739, 2.767, 17.904], [4.702, 0.242, 20.412], [1.199, 6.93, 21.948], [6.453, 1.359, 20.13], [6.456, 9.494, 17.535], [2.955, 4.127, 17.722], [8.203, 1.675, 21.946], [3.01, 9.79, 17.793], [1.167, 0.09, 18.284], [1.01, 2.771, 17.557], [2.115, 8.8, 15.997], [1.202, 9.37, 21.884], [1.321, 6.791, 15.554], [8.204, 0.245, 20.413], [2.308, 10.125, 13.811], [10.432, 6.514, 16.848], [8.472, 7.087, 16.824], [2.954, 2.824, 21.522], [7.62, 3.998, 13.854], [5.615, 6.238, 13.69], [1.35, 5.179, 18.375], [9.259, 7.961, 13.368], [2.733, 4.026, 13.91], [1.939, 2.623, 12.575], [2.987, 0.86, 12.293], [5.209, 2.761, 14.307]]}, "structure_after_r2SCAN": {"cell_angstrom": [10.5, 10.5, 27.0], "elements": "O O Si O Si O O O O O Si Si O O O O O O O Si O O Si O O O O O Si O O O O Si O Si O Si O O Si O O O Si O O O Si O Si Si Si Si Si O O O O O O O O O Si Si Si Si O Si O Si Hf O O O Hf Hf O O O O O O Hf Hf O O O O O O O O O O O O O O O Hf Hf O O Hf Hf O O Hf Hf O O O Hf O O Hf Hf Hf O Hf O O O O O Hf O O Hf Hf O Hf O O O O Hf Hf O O Hf Hf O Mg O Mg Mg O Mg O", "tags": "00010011011110000011101100110101000001010110010010111111110011111000000011221221212122212111122122222211211112222122112211212112221121111212111211111111", "positions_angstrom": [[3.497, 2.172, 6.147], [4.709, 10.22, 8.474], [0.591, 2.062, 8.509], [7.424, 2.549, 9.167], [2.102, 1.363, 6.157], [1.678, 7.81, 5.049], [0.786, 2.275, 10.11], [3.351, 1.046, 10.427], [9.574, 1.588, 8.165], [8.76, 0.526, 10.348], [6.977, 4.003, 9.585], [9.502, 5.265, 11.132], [5.709, 3.997, 10.608], [1.025, 2.388, 5.492], [9.637, 4.157, 6.24], [4.038, 8.484, 5.701], [7.383, 0.137, 8.116], [5.687, 0.768, 6.307], [5.185, 8.183, 10.178], [4.977, 5.233, 11.318], [10.252, 6.147, 10.031], [10.448, 8.305, 8.782], [4.624, 0.992, 9.514], [8.213, 4.63, 10.422], [1.365, 6.654, 7.43], [8.922, 6.267, 7.86], [7.948, 7.629, 9.885], [2.393, 7.937, 9.704], [2.509, 8.99, 5.807], [10.128, 1.624, 12.364], [2.26, 10.498, 5.282], [5.898, 0.726, 10.572], [4.19, 7.248, 8.078], [8.236, 1.189, 8.984], [9.948, 6.637, 5.514], [6.011, 10.142, 7.448], [7.526, 5.428, 5.82], [3.903, 7.366, 9.62], [5.747, 3.474, 6.222], [6.268, 5.186, 15.19], [4.978, 2.168, 6.761], [9.222, 6.241, 12.373], [10.449, 4.128, 11.876], [4.911, 2.234, 8.404], [9.001, 5.64, 6.369], [6.228, 6.393, 11.62], [5.216, 6.1, 6.182], [1.629, 1.094, 7.706], [0.688, 2.629, 11.686], [0.963, 3.523, 7.869], [6.863, 3.693, 14.722], [9.348, 7.157, 9.121], [1.476, 9.714, 14.852], [6.303, 0.08, 12.002], [6.625, 7.816, 10.821], [3.9, 5.923, 10.351], [4.429, 5.003, 12.798], [1.391, 5.437, 14.058], [6.573, 4.87, 8.275], [2.074, 9.091, 7.36], [0.611, 0.363, 15.579], [6.813, 8.991, 11.902], [7.594, 0.827, 12.618], [4.996, 10.554, 12.99], [9.061, 0.456, 11.952], [6.244, 4.941, 6.668], [4.938, 7.596, 6.71], [1.471, 7.997, 8.355], [6.199, 8.6, 6.982], [1.042, 6.544, 5.831], [1.518, 5.007, 5.547], [0.704, 3.779, 6.266], [10.72, 1.271, 17.336], [6.187, 10.363, 15.634], [6.973, 6.638, 19.986], [10.473, 4.115, 19.796], [7.346, 2.59, 18.109], [8.722, 5.523, 20.278], [8.718, 9.402, 21.732], [8.918, 9.042, 16.966], [6.972, 4.114, 19.794], [8.117, 0.668, 18.006], [3.472, 6.638, 19.988], [3.551, 3.291, 15.691], [5.222, 5.524, 20.278], [1.721, 0.275, 20.264], [8.725, 6.963, 21.798], [10.104, 4.046, 15.715], [10.471, 1.395, 19.978], [7.165, 2.85, 16.115], [8.852, 5.568, 18.111], [4.735, 8.462, 16.986], [6.991, 7.456, 17.058], [5.22, 9.403, 21.736], [5.222, 6.962, 21.801], [5.01, 5.445, 18.088], [6.969, 9.366, 19.783], [5.22, 4.149, 21.747], [10.472, 6.64, 19.976], [5.22, 1.707, 21.793], [10.472, 9.369, 19.781], [6.973, 8.113, 21.369], [5.288, 6.571, 16.472], [8.977, 6.662, 14.803], [3.472, 9.364, 19.782], [9.801, 4.942, 14.045], [10.544, 4.457, 17.614], [3.711, 0.5, 16.031], [9.602, 9.554, 12.386], [1.721, 5.523, 20.277], [10.472, 8.111, 21.363], [1.723, 4.149, 21.749], [1.721, 1.707, 21.795], [3.371, 5.864, 16.125], [3.472, 8.112, 21.369], [3.471, 1.39, 19.977], [0.714, 8.35, 14.362], [4.532, 9.533, 14.734], [10.472, 2.856, 21.376], [6.972, 2.856, 21.374], [5.273, 0.164, 18.192], [5.058, 1.979, 15.925], [8.72, 4.149, 21.751], [5.019, 7.626, 14.512], [3.47, 4.114, 19.793], [9.298, 2.803, 17.91], [5.184, 2.798, 17.747], [5.22, 0.274, 20.262], [1.717, 6.962, 21.798], [6.971, 1.39, 19.98], [6.942, 9.539, 17.364], [3.434, 4.156, 17.57], [8.721, 1.707, 21.797], [3.478, 9.834, 17.674], [1.654, 0.143, 18.16], [1.419, 2.782, 17.456], [2.488, 8.842, 15.927], [1.72, 9.402, 21.735], [1.78, 6.831, 15.415], [8.722, 0.277, 20.263], [2.601, 10.146, 13.756], [10.922, 6.508, 16.709], [8.962, 7.132, 16.745], [3.472, 2.856, 21.372], [8.063, 3.974, 13.718], [5.861, 6.202, 13.568], [1.85, 5.206, 18.232], [9.595, 7.957, 13.302], [2.941, 4.05, 13.836], [2.069, 2.654, 12.543], [3.142, 0.902, 12.305], [5.67, 2.757, 14.158]]}, "run_times": ["melt and quench of 2 cells with the learned potential PET-MAD, 64 runs (152 atoms): 2,771 to 5,399 s each on 4 vCPUs (AMD EPYC, Intel Xeon).", "r²SCAN relaxation, 128 runs (152 atoms): 72 to 537 s each on 16 vCPUs (AMD EPYC, Intel Xeon).", "HSE06 single point, 4 runs (152 atoms): 340 to 747 s each on 16 vCPUs (AMD EPYC, Intel Xeon)."]}